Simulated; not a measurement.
{"formula": "Dy(IO3)3", "space_group": "P2_1/c", "property": "effective masses", "method": {"name": "r²SCAN without spin–orbit coupling or phonons, as the bare bands' conductivity masses, averaged over each edge's carriers at 300 K", "program": "Our DFT code and BoltzTraP2 26.3.1"}, "notes": ["A carrier's mass is the harmonic mean over directions.", "The distance to the next band is the least at one k-point, among the states within 0.1 eV of the edge.", "A density-of-states mass gives the effective density of states at 300 K, and can lie under the conductivity mass where a band isn't parabolic.", "Spin–orbit coupling on its heavy atoms can change the masses markedly.", "Real 4f levels, which are left out, can lie within the gap, and then take the place of a band edge.", "Coordinates of k are in the reciprocal axes of the conventional cell.", "The remaining notes are on the crystal's structure and ground state.", "Dy is calculated as trivalent, with its 4f electrons held in the core, so their moment and levels are left out. Its PAW file is pslibrary's, regenerated with an added f projector that was set by agreement with VASP.", "The gap in r²SCAN is usually too narrow, but the 4f levels that are left out, above all Pr's and Tb's, can really lie inside a wide gap, and make the real one narrower still.", "The ground state's values with spin–orbit coupling are our DFT code's without it, plus the changes that VASP finds in r²SCAN, since our DFT code can't add it with our PAW files that hold 4f electrons in the core."], "caution": "Some of these results are doubtful; see the notes after them.", "structure": {"cell": {"a": 8.718, "b": 6.03, "c": 16.512, "beta": 114.62}, "sites": [["Dy", "4e", 0.1471, 0.211, 0.1038], ["I", "4e", 0.0763, 0.1861, 0.3572], ["I", "4e", 0.3555, 0.6488, 0.521], ["I", "4e", 0.4185, 0.5988, 0.8012], ["O", "4e", 0.0567, 0.0573, 0.6863], ["O", "4e", 0.0914, 0.607, 0.6689], ["O", "4e", 0.1212, 0.1272, 0.472], ["O", "4e", 0.1272, 0.6253, 0.4884], ["O", "4e", 0.3442, 0.5868, 0.889], ["O", "4e", 0.3422, 0.1741, 0.2558], ["O", "4e", 0.3529, 0.0668, 0.9415], ["O", "4e", 0.3628, 0.0134, 0.6368], ["O", "4e", 0.3934, 0.0256, 0.1179]], "relaxed_in": "r²SCAN", "starting_structure": "a calculated one from the Materials Project"}, "values": {"electron_mass_mₑ": 2.2, "electron_masses_by_direction_mₑ": {"at 4° from a": 1.2, "along b": 2.5, "at 4° from the normal to the ab plane": 6.2}, "electron_density_of_states_mass_mₑ": 2.3, "effective_density_of_conduction_states_at_300_K_per_cm3": 8.9e+19, "conduction_bottom_at": "zone-boundary point k = (0.5, 0, 0)", "distance_to_the_next_conduction_band_eV": 0.0, "hole_mass_mₑ": 5.7, "hole_masses_by_direction_mₑ": {"at 14° from c": 3.4, "along b": 8.6, "at 14° from the normal to the bc plane": 9.1}, "hole_density_of_states_mass_mₑ": 4.7, "effective_density_of_valence_states_at_300_K_per_cm3": 2.5e+20, "valence_top_at": "Γ", "distance_to_the_next_valence_band_eV": 0.0}, "ground_state": {"method": "r²SCAN", "program": "our DFT code", "energy_above_hull_meV_per_atom": 0, "magnetic_order_without_4f_moments": "none"}, "notes_on_the_results": {"on_the_method": {"known_error": "We have no test on bands as narrow as its holes', whose masses depend strongly on the functional, and whose real carriers often hop as small polarons."}}, "run_times": {"this_property": ["Our DFT code, r²SCAN single point with band energies, 5 runs (52 atoms, 18 k-points): from 25 s (bands at 28 k-points) to 4.5 min (bands at 320 k-points) on 16 vCPUs (AMD EPYC), summing to 12 min.", "BoltzTraP2, band interpolation and Boltzmann transport (52 atoms, 18 bands, 419 irreducible k-points): 5 s on 4 vCPUs (AMD EPYC).", "Together these used 3.3 vCPU-hours."]}}